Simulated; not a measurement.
{"formula": "Mg14SiSb", "space_group": "P-6m2", "property": "relaxed structure and formation energy", "method": {"name": "r²SCAN", "program": "dft", "known_error": "On alloys and other crystals with few anions or none in our tests, it missed measured formation enthalpies by 0.05 eV per atom and volumes by 1.5% on average. Its competing phases and elements may have used any of our builds. Put on one zero, their energies agreed within 0.13 meV per atom in nine of ten, but about one magnetic run in fifty ended in another state."}, "notes": ["A learned potential took the relaxation's first steps, and DFT finished it. No distortion of lower symmetry was looked for, except any that an order of spins or orbitals brings, so the crystal may be unstable against one.", "The values with spin–orbit coupling rest on a further run, with no atom moved. All the others leave it out.", "The hull is built from a list of measured and predicted phases of these elements, in the same method. Most of those were relaxed by a learned potential and then loosely by DFT, which in a few left the potential's cell as it was.", "The states at the Fermi level are averaged over about 0.1 eV.", "A label such as Mg1 counts that element's sites, in the structure's order.", "The formation energy is relative to hcp Mg, diamond Si and rhombohedral Sb.", "The relaxed crystal is itself among the listed phases, one from the Materials Project."], "caution": "Some of these results are doubtful; see the notes after them.", "values": {"formation_energy_eV_per_atom": -0.007, "energy_above_hull_meV_per_atom": 112, "cohesive_energy_eV_per_atom": 1.95, "band_gap_eV": 0.0, "states_at_fermi_level_per_eV_per_atom": 0.37, "unenhanced_sommerfeld_coefficient_mJ_per_K2_per_mol_of_atoms": 0.87, "density_g_per_cm3": 2.34, "volume_Å3_per_atom": 21.78, "magnetic_order": "none", "formation_energy_with_spin_orbit_eV_per_atom": -0.007, "band_gap_with_spin_orbit_eV": 0.0, "states_at_fermi_level_with_spin_orbit_per_eV_per_atom": 0.37, "dimensions_of_bonding": 3, "is_polar": false, "nearest_neighbours_Å": {"Mg–Si": 3.06, "Mg–Mg": 3.08, "Mg–Sb": 3.13}, "neighbours": {"Mg1": "12 Mg at 3.13 Å [anticuboctahedron]", "Mg2": "10 Mg at 3.08 to 3.16 Å and 2 Si at 3.13 Å [anticuboctahedron]", "Mg3": "10 Mg (4 at 3.13, 2 at 3.14 and 4 at 3.21 Å) and 2 Sb at 3.13 Å [anticuboctahedron]", "Mg4": "1 Si at 3.06 Å, 10 Mg at 3.08 to 3.21 Å and 1 Sb at 3.20 Å", "Si": "12 Mg (6 at 3.06 and 6 at 3.13 Å) [anticuboctahedron]", "Sb": "12 Mg (6 at 3.13 and 6 at 3.20 Å) [anticuboctahedron]"}, "lowest_mixture_of_other_formulas": [{"formula": "Mg", "share_of_atoms": 0.656}, {"formula": "Mg2Si", "space_group": "Fm-3m", "share_of_atoms": 0.188, "formation_energy_eV_per_atom": -0.204, "structure_is_from": "the Materials Project"}, {"formula": "Mg3Sb2", "space_group": "Ia-3", "share_of_atoms": 0.156, "formation_energy_eV_per_atom": -0.517, "structure_is_from": "the Materials Project"}], "energy_above_that_mixture_meV_per_atom": 112}, "structure": {"cell": {"a": 6.264, "c": 10.257}, "sites": [["Mg", "2g", 0, 0, 0.2506], ["Mg", "3j", 0.835, 0.165, 0], ["Mg", "3k", 0.833, 0.167, 0.5], ["Mg", "6n", 0.4991, 0.5009, 0.2416], ["Si", "1c", "1/3", "2/3", 0], ["Sb", "1d", "1/3", "2/3", 0.5]], "relaxed_in": "r²SCAN", "before_relaxation": {"source": "a calculated one from the Alexandria database", "space_group": "P-6m2", "cell": {"a": 6.402, "c": 9.972}, "sites": [["Mg", "2g", 0, 0, 0.251], ["Mg", "3j", 0.8358, 0.1642, 0], ["Mg", "3k", 0.8322, 0.1678, 0.5], ["Mg", "6n", 0.5004, 0.4996, 0.2405], ["Si", "1c", "1/3", "2/3", 0], ["Sb", "1d", "1/3", "2/3", 0.5]]}}, "notes_on_the_results": {"notes": ["The Mg₃Sb₂ in the mixture lies 21 meV per atom below its usual form, which is in space group P-3m1 (COD 1539534).", "Learned potentials relaxed some other structures of this formula and put them higher, and DFT didn't calculate them, so one may still be lower. The nearest is in space group Amm2, and is estimated to lie about 20 meV per atom higher.", "No moments survive from a start with parallel spins."]}, "run_times": {"relaxation_and_ground_state": ["The learned potential PET-MAD, first guess at the structure, which DFT may not use (16 atoms): 16 s on 4 vCPUs (AMD EPYC).", "r²SCAN single point, 3 runs (16 atoms): from 17 s (144 k-points, light settings) to 38 s (144 k-points, spin-polarised, light settings) on 4 vCPUs (Intel Xeon), summing to 93 s.", "r²SCAN relaxation, 2 runs (16 atoms): 28 s (847 k-points, 4 steps) and 30 s (144 k-points, 5 steps) on 16 vCPUs (Intel Xeon).", "r²SCAN single point with band energies (16 atoms, 196 k-points, bands at 88 k-points): 50 s on 16 vCPUs (Intel Xeon).", "r²SCAN single point with density of states (16 atoms, 75 k-points, 600-point k-mesh for the density of states): 15 s on 16 vCPUs (Intel Xeon).", "r²SCAN+SOC single point with density of states (16 atoms, 75 k-points, 600-point k-mesh for the density of states): 45 s on 16 vCPUs (Intel Xeon).", "Together these used 52 vCPU-minutes."]}}